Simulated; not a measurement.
{"property": "binding energies and charge levels of a defect pair", "host": "wurtzite ZnO", "formula": "ZnO", "space_group": "P6_3mc", "defect": "Cl on a site of O next to Na on a site of Zn", "symbol": "Cl_O–Na_Zn", "method": "The defects' values and the gaps are calculated by DFT, and not measured. The main ones are the hybrid HSE06's, with PBE0's and r²SCAN's beside them where those were obtained. The program is the DFT code, a plane-wave PAW code, at 420 eV, with one mean-value k-point in each supercell. In every functional the cell is held at r²SCAN's lattice, and the host's sites and the distances between them are r²SCAN's. At each charge r²SCAN relaxed many starts in the small cell (sites, bonds made or broken, spins and random moves), and the best of those in the main cell. HSE06 then relaxed the best few at the charges that might be stable, with further starts where a carrier might settle on one atom. PBE0, whose gap is wider, relaxed HSE06's lowest states again. Charged cells have Kumagai and Oba's correction (Phys. Rev. B 89, 195205), by our own code, with the static permittivity. Band edges are the perfect crystal's in the same functional, a hybrid's from a coarse mesh plus r²SCAN's change to a fine one, and they aren't shifted to the measured gap. As a check of the size, r²SCAN's lowest structures were relaxed again in the large cell. There is no spin–orbit coupling, dispersion term or vibrational energy. Each run's spin is collinear and fixed. Open shells with no net spin were tried only on dangling bonds in a covalent crystal, or where some moments had turned over by themselves. Holes on separate anions were mostly tried only with parallel spins, so their net spin is undecided.", "known_error": "Against 60 measured levels of pairs, most of them in Si and none a deep one in an oxide, this method's HSE06 missed by 0.09 eV on average and by at most 0.42, so close levels or spins may be in the wrong order, and 14 of the 60 came out metastable or at or beyond a band's edge. Against 18 measured binding energies HSE06 missed by 0.21 eV on average and by at most 0.74, nearly always binding too strongly. Other functionals' values weren't checked against measurements. Levels in wide-gap oxides and nitrides are probably less sure, since they move with the share of exact exchange. The large cell moved about 95% of r²SCAN's levels and bindings by 0.09 eV or less, though it tends to move a layered host's further. Searching 61 defects again, with three times the random moves, found a lower state in HSE06 for 5 of them, by 0.2 to 0.5 eV, and at 7 of 183 stable charges.", "definitions": "The two parts are nearest neighbours of their kinds of site, and an interstitial lies beside its partner or on an atom beside it. A binding energy is the separate parts' energy less the pair's, so it's positive where they attract. At a fixed charge the parts share it in the cheapest way that their counted states allow, which may leave a hole (h⁺) or an electron (e⁻) to the crystal. At a given Fermi level each has its own stable charge, and electrons come and go at that level. A neutral defect is the lowest of its neutral state and its charged ones with their carriers given to the crystal, at the band's edge or self-trapped. Each charge has the lowest sites, shape and spin that were found for it, so a level may join states on unlike sites. Levels are thermodynamic. Stable charges, structures and unlabelled values are HSE06's. A level at or just beyond an edge is of a localised state, and may lie inside the real gap, above all where HSE06's is too narrow. Another functional's values are for the same charges, from its own valence band, and may lie outside its own gap. They're left out where no such state was obtained in it, or its lowest isn't counted. A state isn't counted if a carrier has over 30% of its weight spread on the far half of the atoms, so shallow, hydrogen-like levels are missing, and such a donor or acceptor shows as charged across the gap. Nor is one in which the host breaks down at an extreme charge, by joining its anions with more holes than the parts bring or by further atoms leaving their sites, though most that have a milder charge's shape do count, as do most pairs with v_O at +2. Such states weren't searched in full. A state's energy is its cell's less the perfect cell's, with its electrons exchanged at the valence band's top and no reservoir for its atoms. Its nearest atoms are in Å from its middle. An atom's moment is the spin in its share of the cell, which can be a neighbour's dangling bond's. A small v is a vacancy.", "notes_with_values_in_HSE06_unless_they_name_another_method": ["Some of these results are doubtful; see the notes after them."], "band_gap_eV": {"HSE06": 2.53, "PBE0": 3.21, "r2SCAN": 1.24}, "binding_energies": {"at_fixed_charge": [{"reaction": "Cl_O(+1) + Na_Zn(-1) → Cl_O–Na_Zn(0)", "binding_eV": {"HSE06": 0.68, "PBE0": 0.68, "r2SCAN": 0.67, "r2SCAN_in_the_large_cell": 0.66}}], "by_fermi_level_in_HSE06": [{"fermi_level": "the valence band's top", "reaction": "Cl_O(+1) + Na_Zn(-1) → Cl_O–Na_Zn(0)", "binding_eV": {"HSE06": 0.68}}, {"fermi_level": "mid-gap", "reaction": "Cl_O(+1) + Na_Zn(-1) → Cl_O–Na_Zn(0)", "binding_eV": {"HSE06": 0.68}}, {"fermi_level": "the conduction band's bottom", "reaction": "Cl_O(+1) + Na_Zn(-1) → Cl_O–Na_Zn(0)", "binding_eV": {"HSE06": 0.68}}], "between_neutral_defects_in_HSE06": {"binding_eV": {"HSE06": 3.21}, "with_their_carriers_in_the_crystal": ["Cl_O(+1)", "Na_Zn(-1)"]}, "further_apart_in_r2SCAN": {"charge": 0, "about": "Some pairings beyond nearest neighbours, on the nearest pair's kinds of site, each relaxed once at its spin, with no search. A negative energy means that it's bound more strongly.", "pairings": [{"sites_apart_Å": 3.23, "energy_above_the_nearest_pair_eV": {"r2SCAN": 0.14}}, {"sites_apart_Å": 3.79, "energy_above_the_nearest_pair_eV": {"r2SCAN": 0.27}}, {"sites_apart_Å": 3.79, "energy_above_the_nearest_pair_eV": {"r2SCAN": 0.29}}, {"sites_apart_Å": 3.79, "energy_above_the_nearest_pair_eV": {"r2SCAN": 0.31}}, {"sites_apart_Å": 4.57, "energy_above_the_nearest_pair_eV": {"r2SCAN": 0.33}}]}}, "stable_charges_in_HSE06": [0], "charge_transition_levels": [], "parts_alone": {"Cl_O": {"stable_charges_in_HSE06": [1], "charge_transition_levels": []}, "Na_Zn": {"stable_charges_in_HSE06": [-1], "charge_transition_levels": []}}, "states": [{"method": "HSE06", "charge": 0, "stable_for_fermi_levels_eV": [0.0, 2.53], "net_spin_μB": 0, "structure": "One Cl lies on a 4-fold site of O, with 3 Zn at 2.35 Å and 1 Na at 2.51 Å. One Na lies 0.56 Å from a 4-fold site of Zn, with 4 O at 2.14 to 2.60 Å and 1 Cl at 2.51 Å. Those two atoms are 2.51 Å apart.", "energy_eV": {"HSE06": 1318.795}, "of_which_Kumagai_Oba_correction_eV": 0, "nearest_atoms": ["Cl 0.00 0.00 1.26", "Na 0.00 0.00 -1.26", "O 1.84 1.07 -1.42", "O -1.84 1.07 -1.42", "O 0.00 -2.13 -1.43", "Zn 1.92 1.11 2.02", "Zn -1.92 1.11 2.02", "Zn 0.00 -2.22 2.01", "O 0.00 0.01 -3.86"], "next_state_found": {"method": "HSE06", "higher_by_eV": {"HSE06": 0.02}, "net_spin_μB": 0, "structure": "One Cl lies on a 4-fold site of O, with 3 Zn at 2.34 to 2.37 Å and 1 Na at 2.49 Å. One Na lies 0.50 Å from a 4-fold site of Zn, with 3 O at 2.13 to 2.15 Å and 1 Cl at 2.49 Å. Those two atoms are 2.49 Å apart."}}], "search": {"charges_tried": [-2, -1, 0, 1, 2], "r2SCAN_relaxations_in_the_small_cell": 202, "r2SCAN_relaxations_in_the_main_cell": 7, "HSE06_relaxations": 6}, "host_crystal": {"lattice": "relaxed in r²SCAN", "primitive_cell_Å": ["3.2351 0.0000 0.0000", "-1.6176 2.8017 0.0000", "0.0000 0.0000 5.2112"], "atoms_Å": ["Zn 0.0000 1.8678 5.2096", "Zn 1.6176 0.9339 2.6040", "O 0.0000 1.8678 1.9767", "O 1.6176 0.9339 4.5823"], "static_permittivity_in_r2SCAN_xx_yy_zz": [8.8, 8.8, 9.7], "supercells": {"small": {"atoms": 72, "nearest_image_Å": 10}, "main": {"atoms": 140, "nearest_image_Å": 12.4, "matrix": [[2, 4, -1], [1, -3, -1], [-4, -3, -1]], "k_point": [0.23, -0.23, 0.25]}, "large": {"atoms": 280, "nearest_image_Å": 16}}}, "notes_on_the_results": {"notes_with_values_in_HSE06_unless_they_name_another_method": ["Na_Zn(+1) has a state whose carrier is too diffuse for this cell (37% of it is on the far half of the atoms), which isn't counted. As the cell gives it, it would be stable by up to 0.08 eV, so a level near that band may be missing.", "Na_Zn(0) has a state whose carrier is too diffuse for this cell (36% of it is on the far half of the atoms), which isn't counted. As the cell gives it, it would be stable by up to 0.20 eV, so a level near that band may be missing.", "HSE06 localised no hole on Na_Zn, so a deep level is probably missing. Published DFT with a correction for holes (Lany and Zunger, 2009, arXiv:0905.0018) puts the hole on one O, and (0/-1) at 0.79 eV above the valence band. If so, bindings between neutral defects or at a Fermi level under that one may be off by up to that much."]}, "run_times": ["search of many r²SCAN relaxations, four at a time, in the small cell, 8 runs (72 atoms): 287 to 1,340 s each on 16 vCPUs (AMD EPYC, Intel Xeon).", "r²SCAN relaxation, in the main cell, 15 runs: 40 to 148 s each on 8 vCPUs (AMD EPYC, Intel Xeon).", "HSE06 band edges, in the primitive cell (4 atoms): 8 s on 32 vCPUs (AMD EPYC).", "r²SCAN band edges, in the primitive cell, 2 runs (4 atoms): 5 to 10 s each on 32 vCPUs (AMD EPYC).", "HSE06 relaxation, in the main cell, 7 runs: 5 to 28 s each on one H100.", "r²SCAN relaxation, in the large cell: 57 s on 32 vCPUs (AMD EPYC).", "r²SCAN relaxation, in the large cell: 5 s on one H100.", "PBE0 relaxation, in the main cell, 2 runs: 5 to 6 s each on one H100.", "PBE0 band edges, in the primitive cell (4 atoms): 7 s on 32 vCPUs (AMD EPYC)."]}